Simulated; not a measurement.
{"formula": "FeSe2", "space_group": "Pnnm", "property": "point defect", "of": {"defect": "interstitial H"}, "method": {"name": "r²SCAN supercell at one k-point, searched from several starting structures in PBEsol, corrected for its size, and set against HSE06's band edges", "program": "VASP 6.6.1, with our DFT code for the band edges and the permittivity, and pydefect 0.10.1 for the correction", "known_error": "Hydrogen's levels were 0.07 eV from measured ones on average in eight semiconductors; formation energies were 0.5 eV off for Schottky and Frenkel pairs, nearly all in halides, and a like calculation of neutral oxygen vacancies was 0.8 eV off."}, "notes": ["Charges from +1 to −1 were calculated, in a supercell of 48 atoms whose images lie 9.6 Å apart. There, at one mean-value k-point, away from Γ, VASP relaxed twelve defect structures with PBEsol, and then, with r²SCAN, the best at each charge that the defect held. A relaxation stops, often at its first step in the second functional, once it is predicted to gain under 4 meV more in the first or 8 meV in the second, and that gain is counted. One that runs out of steps may have up to 50 meV left. The size correction (after Kumagai and Oba) uses a static permittivity of 18 to 27 by axis.", "H₂ is taken as no richer than at 1000 K and 1 bar, and all else is at 0 K.", "Only the nearest neighbours are listed, so longer bonds may be left out. HSE06 may make the gap of a non-magnetic compound of Fe far too wide, as it does pyrite's by over 1 eV, so levels may lie nearer one edge or both than is given. The edges' error also passes into the formation energies of charged states, and of those with a shallow or localised carrier."], "structure": {"cell": {"a": 4.783, "b": 5.759, "c": 3.583}, "sites": [["Fe", "2a", 0, 0, 0], ["Se", "4g", 0.2133, 0.3697, 0]], "relaxed_in": "r²SCAN", "starting_structure": "a measured one from the Crystallography Open Database"}, "values": {"host_band_gap_eV": 1.59, "stable_charges": [1, -1], "transition_levels": [{"charges": "+1/-1", "above_valence_band_eV": 1.11, "below_conduction_band_eV": 0.48}], "formation_energy_with_fermi_level_at_valence_band_top_eV": {"+1": 1.19, "0": 2.6, "-1": 3.41}, "formation_energy_with_fermi_level_in_mid_gap_eV": 1.99, "growth_for_these_energies": {"favours_the_defect": "most", "chemical_potentials_from_elements_at_0_K_eV": {"H": -0.71}, "in_equilibrium_with": ["H₂ gas at 1000 K and 1 bar"]}, "capture_of_a_carrier": {"charge_before": -1, "captures": "hole", "zero_phonon_line_eV": 0.81, "relaxation_energy_eV": 0.11, "mean_phonon_energy_meV": 42, "huang_rhys_factor": 2.6, "classical_barrier_to_nonradiative_capture_eV": 1.13, "emission_peak_if_radiative_eV": 0.7, "emission_width_at_300_K_eV": 0.19}}, "ground_state": {"method": "r²SCAN", "program": "our DFT code", "energy_above_hull_meV_per_atom": 21, "magnetic_order": "none"}, "notes_on_the_results": {"notes": ["Aligned by the mean electrostatic potential, HSE06's valence-band top lies 0.50 eV below r²SCAN's, and its conduction-band bottom 0.34 eV above r²SCAN's, whose gap is 0.76 eV with the supercell's settings. Unless it is said below, a deep level stays put while those edges move, so its depth changes by that edge's shift.", "The level (+1/−1) takes more than one electron at once (negative U), and there the charge 0 lies 0.30 eV higher.", "At a charge of +1, it has 1 Fe at 1.49 Å. At a charge of −1, it has 1 Se at 1.53 Å.", "At a charge of −1 the defect can capture a hole from the valence-band top, which frees 0.81 eV. The atoms then move, by 1.4 amu^½ Å in mass-weighted distance, and give 0.11 eV to phonons, so the emission peaks at 0.70 eV. By the forces that set off that motion, the phonons' mean energy is 42 meV, and so the Huang–Rhys factor is 2.6. That makes the band 0.16 eV wide at half its height in the cold, and 0.19 eV at 300 K. The two states' parabolas cross 1.1 eV up, which is the classical barrier to capture without light. Any error in HSE06's gap passes into these energies. This capture is at the level (0/−1), 0.81 eV above the valence-band top and 0.78 eV below the conduction-band bottom. That isn't among the levels above, since the state at a charge of 0 misses being stable by 0.30 eV where it comes nearest. In that state, with one unpaired electron and 76% of the atoms' spin on four Fe and one Se, it has 1 Se at 1.53 Å. Stiff modes rule the phonons' mean energy, so the Huang–Rhys factor is a lower bound. In our tests in GaN, this method's emission peaks were 0.15 to 0.9 eV too low.", "The remaining notes are on the crystal's structure and ground state.", "At its size, the gap in r²SCAN is typically 20 to 40% too narrow, by our tests, and can be under half the real one."]}, "run_times": {"this_property": ["Our DFT code, r²SCAN single point (6 atoms, 90 k-points): 5 s on 4 vCPUs (AMD EPYC).", "Our DFT code, HSE06 single point with band energies (6 atoms, 192 k-points, bands at 8 k-points): 1.9 min on 16 vCPUs (AMD EPYC).", "Our DFT code, r²SCAN single point with band energies (6 atoms, 250 k-points, bands at 4 k-points): 8 s on 4 vCPUs (AMD EPYC).", "Our DFT code, r²SCAN DFPT Γ-point phonons, permittivity and Born charges with their ground state (6 atoms, 240 k-points, further k-points of its own for the field's response): 24 s on 16 vCPUs (AMD EPYC).", "pydefect, finite-size charge corrections, 13 runs: 2 to 3 s each on 4 vCPUs (AMD EPYC), summing to 27 s.", "Its runs, timed or not, include those on the perfect crystal, and any on an element, but not those behind its hull of competing phases."]}}